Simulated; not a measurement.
{"formula": "Ti12Ga3Sn", "space_group": "Pmmm", "property": "Mössbauer parameters", "of": {"nucleus": "119Sn"}, "method": {"name": "r²SCAN", "program": "dft", "known_error": "In our tests its isomer shifts missed 27 measured ones by 0.12 mm/s on average, and its splittings were typically a quarter off, and too large for tin(II)."}, "notes": ["The parameters are for atoms at rest. Velocities are for the γ ray of 23.87 keV. The splitting has the sign of eQVzz, for the excited level's tabulated quadrupole moment Q of −132 mb (Stone, IAEA, INDC(NDS)-0833, 2021).", "The hyperfine field rests on the calculated magnetic order, leaves out its orbital and dipolar parts, and isn't given as a value. At Sb in Pd₂MnSb it was 15% too large (Phys. Rev. C 13, OSTI 7362589).", "The isomer shift is against CaSnO₃ or SnO₂, from the density at the nucleus by a straight line that is fitted to the measured shifts of 27 sites. How well it ranks similar crystals hasn't been tested.", "Spin–orbit coupling is left out, which can move the gradients at and beside Sn. In our tests it moved some heavy elements' by next to nothing, and Bi's in Bi₂Se₃ by over half.", "The gradients are those of the magnetic state, whose order, uneven filling of the orbitals or slight distortion can give a site a gradient or an asymmetry that the structure's symmetry forbids.", "The remaining notes are on the crystal's structure and ground state.", "r²SCAN can give a metal moments that are too large, or that the real one lacks, and can choose the wrong order."], "caution": "The crystal's structure or ground state is in some doubt; see the notes after the results.", "structure": {"cell": {"a": 5.119, "b": 5.112, "c": 10.219}, "sites": [["Ti", "2i", 0.2487, 0, 0], ["Ti", "2j", 0.2426, 0, 0.5], ["Ti", "2r", 0, 0.5, 0.1221], ["Ti", "2r", 0, 0.5, 0.3691], ["Ti", "4v", 0.5, 0.248, 0.2433], ["Ga", "1f", 0.5, 0.5, 0], ["Ga", "2q", 0, 0, 0.2498], ["Sn", "1h", 0.5, 0.5, 0.5]], "relaxed_in": "r²SCAN", "starting_structure": "a calculated one from the Alexandria database"}, "values": {"sites": {"Sn": {"isomer_shift_mm_per_s": 1.53, "quadrupole_splitting_mm_per_s": -0.17, "Vzz_1e21_V_per_m2": 2.1, "asymmetry": 0.1, "Vzz_axis": "along c", "contact_hyperfine_field_T": null}}}, "ground_state": {"method": "r²SCAN", "program": "dft", "energy_above_hull_meV_per_atom": 21, "magnetic_order": "antiferromagnetic", "kind_of_order_is_decided_in_this_method": false}, "notes_on_the_results": {"notes": ["At Sn the calculation gives a contact hyperfine field of zero.", "By Löwdin's projections, Sn's valence shell holds 1.35 s and 3.46 p electrons, of which the p orbital along the axis of Vzz holds 1.14 electrons, and the two across it 1.16 each on average. These counts move charge from anions to cations, so they compare only between sites with like neighbours, and to about 0.03 electron. In our tests an imbalance of under 0.2 electron followed the gradient poorly. In a few test crystals an s electron was worth about +3.6 mm/s of shift, and a p electron −0.4.", "The remaining notes are on the crystal's structure and ground state.", "The magnetic order is undecided, since the lowest states are too close to rank with confidence."]}, "run_times": {"this_property": ["r²SCAN single point with electric field gradients, 2 runs (32 atoms, spin-polarised): 2.6 min (108 k-points) and 3.0 min (192 k-points) on 16 vCPUs (AMD EPYC).", "r²SCAN single point (32 atoms, 160 k-points, spin-polarised): 3.7 min on 16 vCPUs (AMD EPYC).", "Together these used 2.5 vCPU-hours."]}}